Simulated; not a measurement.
{"formula": "Cs2LiNpBr6", "space_group": "Fm-3m", "property": "relaxed structure and formation energy", "method": {"name": "r²SCAN+rVV10", "program": "dft", "known_error": "On compounds of Pa to Cm in our tests, with or without rVV10, it missed over 50 measured formation enthalpies by 0.07 to 0.08 eV per atom and 147 volumes by 2.2% on average."}, "notes": ["A learned potential took the relaxation's first steps, and DFT finished it. No distortion of lower symmetry was looked for, except any that an order of spins or orbitals brings, so the crystal may be unstable against one.", "The hull is built from a list of measured and predicted phases of these elements, in the same method. Most of those were relaxed by a learned potential and then loosely by DFT, which in a few left the potential's cell as it was.", "In our tests the cohesive energies of Th to Cm missed by up to 1 eV per atom.", "The formation energy is relative to bcc Cs, bcc Li, α-Np and solid Br₂.", "Our list of phases has no other structure of this formula, so none was compared.", "A partly filled 5f shell has several states in r²SCAN, and a calculation can end in one that is up to 0.1 eV per atom above the lowest, with another gap and another ranking of the magnetic orders.", "The moments on neptunium are the spins alone, without the orbital moment, which opposes the spin and is usually as large or larger. The real moments on neptunium, and their order, may be quite different, or they may vanish.", "Neptunium has no stable isotope, so this crystal is radioactive.", "r²SCAN+rVV10 can choose the wrong magnetic order, or give one to a crystal that really has none."], "caution": "Some of these results are doubtful; see the notes after them.", "values": {"formation_energy_eV_per_atom": -1.976, "energy_above_hull_meV_per_atom": 8, "cohesive_energy_eV_per_atom": 3.67, "band_gap_eV": 1.85, "gap_is_direct": true, "least_direct_gap_eV": 1.85, "density_g_per_cm3": 4.78, "volume_Å3_per_atom": 34.38, "magnetic_order": "ferromagnetic", "kind_of_order_is_decided_in_this_method": false, "net_moment_μB_per_formula_unit": 4.0, "dimensions_of_bonding": 3, "is_polar": false, "nearest_neighbours_Å": {"Li–Br": 2.7, "Np–Br": 2.86, "Cs–Br": 3.93}, "neighbours": {"Cs": "12 Br at 3.93 Å [CsBr₁₂ cuboctahedron]", "Li": "6 Br at 2.70 Å [LiBr₆ octahedron]", "Np": "6 Br at 2.86 Å [NpBr₆ octahedron]", "Br": "1 Li at 2.70 Å, 1 Np at 2.86 Å and 4 Cs at 3.93 Å"}, "lowest_mixture_of_other_formulas": [{"formula": "Cs2NpBr5", "space_group": "Pnma", "share_of_atoms": 0.8, "formation_energy_eV_per_atom": -2.046, "structure_is_by_analogy": true}, {"formula": "LiBr", "space_group": "Fm-3m", "share_of_atoms": 0.2, "formation_energy_eV_per_atom": -1.736, "structure_is_from": "the Materials Project"}], "energy_above_that_mixture_meV_per_atom": 8}, "structure": {"cell": {"a": 11.12}, "sites": [["Cs", "8c", 0.25, 0.25, 0.25], ["Li", "4a", 0, 0, 0], ["Np", "4b", 0.5, 0.5, 0.5], ["Br", "24e", 0.2425, 0, 0]], "relaxed_in": "r²SCAN+rVV10", "before_relaxation": {"source": "a calculated one from the Alexandria database", "space_group": "Fm-3m", "cell": {"a": 11.337}, "sites": [["Cs", "8c", 0.25, 0.25, 0.25], ["Li", "4a", 0, 0, 0], ["Np", "4b", 0.5, 0.5, 0.5], ["Br", "24e", 0.2458, 0, 0]]}}, "notes_on_the_results": {"notes": ["Through its 6 Br, Li shares corners with 6 Np. Through its 6 Br, Np shares corners with 6 Li. That count leaves out Cs.", "The magnetic order is undecided, since the lowest states are too close to rank with confidence.", "A distortion to a lower symmetry strains the crystal by up to 0.8% and shifts atoms by up to 0.02 Å, which is averaged out in the structure that is given.", "The band gap is direct, at L. Both edges of the gap belong to the majority spin. r²SCAN puts the filled 5f levels of neptunium too high and the empty ones too low, so the real gap may be much wider than r²SCAN's, as it was by 1.5 to 2 eV in our tests of three dioxides.", "Its bands and formation energy have no values with spin–orbit coupling, since the further runs for that didn't find the crystal's gap again, even without the coupling. In r²SCAN+rVV10 their gaps are 1.70 eV with it and 1.47 eV without it, on their own k-mesh."]}, "run_times": {"relaxation_and_ground_state": ["The learned potential PET-OMat, first guess at the structure, which DFT may not use (10 atoms): 6 s on 4 vCPUs (AMD EPYC).", "r²SCAN+rVV10 single point, 4 runs (10 atoms, spin-polarised): from 31 s (4×4×4 k-mesh, light settings) to 60 s (128 k-points) on 4 vCPUs (Intel Xeon), summing to 3.2 min.", "r²SCAN+rVV10 single point, 6 runs (spin-polarised): from 16 s (20 atoms, 32 k-points, light settings) to 82 s (20 atoms, 64 k-points) on 16 vCPUs, summing to 4.0 min.", "r²SCAN+rVV10 relaxation, 2 runs (spin-polarised): 32 s (10 atoms, 4×4×4 k-mesh, 7 steps) and 2.0 min (20 atoms, 16 k-points, 6 steps) on 16 vCPUs.", "r²SCAN+rVV10 single point with band energies, 2 runs (10 atoms, 5×5×5 k-mesh, spin-polarised): 44 s (bands at 21 k-points) and 49 s (bands at 40 k-points) on 16 vCPUs (Intel Xeon).", "r²SCAN+rVV10 single point with band energies (10 atoms, 16 k-points, bands at 9 k-points, spin-polarised): 56 s on 4 vCPUs (Intel Xeon).", "r²SCAN+rVV10+SOC single point with band energies, 2 runs (10 atoms, 16 k-points): 3.1 min (bands at 9 k-points) and 7.5 min (with a search for the band edges over many further k-points) on 16 vCPUs (Intel Xeon).", "Together these used 5.3 vCPU-hours."]}}